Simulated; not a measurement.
{"material": "Al on BP(001)", "family": "semiconductors under one contact", "design": {"semiconductor": "BP", "face": "(001)", "contact": "Al"}, "name": "Al on BP(001)", "semiconductor": "BP", "semiconductor_face": "(001)", "contact": "Al", "contact_structure": "fcc", "contact_space_group": "Fm-3m", "spin": "none, so any magnetic order is left out", "terminating_element": null, "segregated_element": null, "method": "Periodic cells of alternating semiconductor and contact, each with two interfaces and its own orientation of the contact, which takes the strain. The learned potential PET-MAD chose each cell's endings and arrangement. Our DFT code then relaxed all but the semiconductor's middle in r²SCAN (PAW, 480 eV). A barrier joins r²SCAN's Fermi level to the bulk's HSE06 band edges through the electrostatic potential in that middle, with spin–orbit coupling in the valence edge. It and the interface energy are means of the cell's two interfaces. The interface energy is against the bulk semiconductor and the strained contact, whose strain energy is the learned potential's, at the chemical potentials given, which are in the middle of any range that is left free, and against the pure element for any added atoms. That with no reservoir has each cell at the potentials that favour it least, of those that the two crystals allow. A relaxation has settled once its forces are under 0.12 eV/Å and the next step promises under 0.03 eV, or once they are under 0.35 eV/Å and two steps have gained under 0.03 eV.", "check_against_measurements": {"summary": "The calculated electron barriers were compared with 84 published values, for cleanly laid metals and a few silicides on 16 semiconductors, and their difference between two semiconductors under one contact was 0.42 eV off (root mean square), or 0.38 eV without two partly finished cases. Diamond, SiC, GaN and ZnO were then set aside, as their barriers had been 0.6 to 1.2 eV off in separate checks of changing the contact, and on the other eleven it was 0.30 eV off, against 0.58 eV for predicting none, with barriers that were 0.16 eV too low on average, and nearly 0.4 eV on ZnS, ZnTe and CdTe. The difference between two contacts on one III–V crystal was worse than predicting none, and so was that between two nitrides or other such compounds on Si or Ge. On Ge, counting a later comparison, six of the seven contacts that were calculated under 0.35 eV measure 0.49 to 0.60. The ordered alloys, InAs, GaSb, AlSb, AlP, BP, BAs, BeTe, CdSe, the polar faces of CdS, compound contacts on any of these but Si and Ge, hole barriers, interface energies and the effect of changing the face are unchecked.", "properties": {"electron barrier": {"bar": "missed, with an error in a change of 0.42 eV, against a bar of 0.40 and 1.50 for predicting no change, once two partly finished cases are counted", "least_change_taken_as_resolved": "0.45 eV"}}, "failed": {"a barrier's change between two contacts on one III–V crystal": "an error in a change of 0.22 eV, against a bar of 0.40 and 0.17 for predicting no change", "a barrier's change between two nitrides or other such compounds on Si or Ge": "an error in a change of 0.36 eV, against a bar of 0.40 and 0.26 for predicting no change"}}, "notes": ["with one cell, the barrier is that of the arrangement found, and another search could give a different one", "every interface is clean and at 0 K; the search lets the outer 3 to 4 Å of each crystal mix, which for a reactive metal can take up most or all of the contact, as that may be only 11 Å thick", "the search is short and can miss the lowest arrangement, and the barriers have no image lowering or band bending", "the k-mesh is shifted to leave out the zone's centre, so states at a band's very edge aren't sampled; a negative barrier means that the Fermi level lies in the band, and its size is rough", "VASP supplied the band edges' small steps from the k-mesh to the true extrema, and the spin–orbit shift"], "caution": "Some of these results are doubtful; see the notes after them.", "electron_barrier_eV": 0.85, "hole_barrier_eV": 1.09, "hse06_band_gap_eV": 1.95, "interface_energy_J_per_m2": 1.32, "interface_energy_with_no_reservoir_J_per_m2": 1.7, "values_are": "means over the cells", "cells_without_a_result": 0, "barrier_standard_error_eV": 0.14, "barrier_standard_error_is": "from the 0.14 eV by which such a contact's cells usually scatter", "chemical_potentials_against_the_elements_eV": {"B": -0.48, "P": -0.48, "Al": 0.0}, "cells": [{"contact_face": "(100)", "contact_strains_percent": [1.5, 1.5], "area_angstrom2": 41.1, "formula": "Al33B36P40", "electron_barrier_eV": 0.85, "hole_barrier_eV": 1.09, "interface_energy_J_per_m2": 1.32, "k_mesh": [4, 4, 1], "largest_force_eV_per_angstrom": 0.067, "relaxation_settled": true, "thickest_mixed_layer_angstrom": 0.0, "contact_atoms": 33, "contact_atoms_over_3.6_angstrom_from_the_semiconductors": 25, "structure_from_the_learned_potential": {"lattice_angstrom": [[6.409, 0.0, 0.0], [0.0, 6.409, 0.0], [2.319, -1.792, 36.142]], "species": ["Al", "Al", "Al", "Al", "Al", "Al", "Al", "Al", "Al", "P", "P", "P", "P", "B", "B", "B", "B", "P", "P", "P", "P", "B", "B", "B", "B", "P", "P", "P", "P", "B", "B", "B", "B", "P", "P", "P", "P", "B", "B", "B", "B", "P", "P", "P", "P", "B", "B", "B", "B", "P", "P", "P", "P", "B", "B", "B", "B", "P", "P", "P", "P", "B", "B", "B", "B", "P", "P", "P", "P", "B", "B", "B", "B", "P", "P", "P", "P", "B", "B", "B", "B", "P", "P", "P", "P", "Al", "Al", "Al", "Al", "Al", "Al", "Al", "Al", "Al", "Al", "Al", "Al", "Al", "Al", "Al", "Al", "Al", "Al", "Al", "Al", "Al", "Al", "Al", "Al"], "cartesian_positions_angstrom": [[1.166, 2.972, -14.228], [5.027, 1.623, -14.165], [2.462, 0.4, -14.14], [3.629, 4.155, -14.141], [6.392, 5.546, -14.095], [4.398, 6.093, -12.387], [5.51, 3.521, -12.361], [1.735, 4.79, -12.084], [1.356, 1.57, -12.005], [1.625, 3.191, -10.245], [1.582, 6.393, -10.239], [4.829, 2.761, -10.172], [4.793, 0.461, -10.164], [3.21, 3.165, -9.092], [6.407, 0.033, -9.085], [3.185, 0.067, -9.084], [0.022, 3.147, -9.077], [3.235, 4.816, -8.001], [6.377, 4.799, -7.993], [3.173, 1.612, -7.887], [0.042, 1.594, -7.886], [1.603, 4.808, -6.858], [4.806, 4.807, -6.822], [4.811, 1.603, -6.795], [1.606, 1.604, -6.746], [1.608, -0.018, -5.669], [1.601, 3.223, -5.668], [4.81, -0.006, -5.672], [4.805, 3.211, -5.671], [3.204, 3.212, -4.534], [3.208, -0.007, -4.534], [6.408, 3.213, -4.534], [6.412, -0.006, -4.535], [3.205, 4.807, -3.399], [3.205, 1.602, -3.399], [6.409, 4.807, -3.399], [6.409, 1.602, -3.399], [4.807, 1.602, -2.266], [4.807, 4.807, -2.266], [1.602, 1.602, -2.266], [1.602, 4.807, -2.266], [4.807, 3.205, -1.133], [4.807, 0.0, -1.133], [1.602, 3.205, -1.133], [1.602, 0.0, -1.133], [0.0, 0.0, 0.0], [0.0, 3.205, 0.0], [3.205, 0.0, 0.0], [3.205, 3.205, 0.0], [0.0, 1.602, 1.133], [0.0, 4.807, 1.133], [3.205, 1.602, 1.133], [3.205, 4.807, 1.133], [1.602, 4.807, 2.266], [1.602, 1.602, 2.266], [4.807, 4.807, 2.266], [4.807, 1.602, 2.266], [1.602, 0.0, 3.399], [1.602, 3.205, 3.399], [4.807, 0.0, 3.399], [4.807, 3.205, 3.399], [3.198, 3.202, 4.534], [3.197, -0.003, 4.534], [0.007, 3.208, 4.534], [0.006, 0.002, 4.535], [3.198, 4.803, 5.671], [3.186, 1.598, 5.668], [0.005, 4.809, 5.671], [0.017, 1.606, 5.668], [4.806, 1.605, 6.746], [4.806, 4.808, 6.796], [1.602, 4.802, 6.82], [1.601, 1.601, 6.858], [4.794, 3.169, 7.888], [4.814, 0.04, 7.886], [1.61, 6.374, 7.99], [1.592, 3.232, 8.001], [3.26, 0.021, 9.077], [6.34, 3.182, 9.084], [6.376, 6.403, 9.083], [3.241, 3.209, 9.093], [5.947, 4.789, 10.16], [3.648, 4.828, 10.168], [0.014, 1.576, 10.236], [3.206, 1.623, 10.243], [4.825, 1.37, 11.995], [1.607, 1.722, 12.089], [2.899, 5.496, 12.362], [0.326, 4.387, 12.38], [0.88, 6.37, 14.098], [2.261, 3.605, 14.139], [6.023, 2.441, 14.138], [4.795, 5.001, 14.162], [3.45, 1.143, 14.229], [0.316, 4.348, 16.101], [4.154, 3.091, 16.11], [1.536, 1.786, 16.148], [5.391, 0.489, 16.097], [2.808, 5.624, 16.096], [4.775, 5.004, 18.067], [2.205, 3.704, 18.079], [6.032, 2.428, 18.066], [3.484, 1.138, 18.072], [0.925, 6.267, 18.078], [2.832, 5.649, 20.037], [0.279, 4.307, 20.044], [4.126, 3.096, 20.01], [1.554, 1.818, 20.044], [5.43, 0.472, 20.035]]}, "structure_relaxed_in_r2scan": {"lattice_angstrom": [[6.409, 0.0, 0.0], [0.0, 6.409, 0.0], [2.331, -1.749, 36.293]], "species": ["Al", "Al", "Al", "Al", "Al", "Al", "Al", "Al", "Al", "P", "P", "P", "P", "B", "B", "B", "B", "P", "P", "P", "P", "B", "B", "B", "B", "P", "P", "P", "P", "B", "B", "B", "B", "P", "P", "P", "P", "B", "B", "B", "B", "P", "P", "P", "P", "B", "B", "B", "B", "P", "P", "P", "P", "B", "B", "B", "B", "P", "P", "P", "P", "B", "B", "B", "B", "P", "P", "P", "P", "B", "B", "B", "B", "P", "P", "P", "P", "B", "B", "B", "B", "P", "P", "P", "P", "Al", "Al", "Al", "Al", "Al", "Al", "Al", "Al", "Al", "Al", "Al", "Al", "Al", "Al", "Al", "Al", "Al", "Al", "Al", "Al", "Al", "Al", "Al", "Al"], "cartesian_positions_angstrom": [[1.172, 2.918, -14.186], [5.009, 1.582, -14.144], [2.438, 0.375, -14.083], [3.623, 4.119, -14.104], [6.396, 5.509, -14.023], [4.383, 6.091, -12.335], [5.522, 3.475, -12.34], [1.763, 4.805, -12.0], [1.372, 1.564, -11.936], [1.605, 3.191, -10.278], [1.592, 6.393, -10.259], [4.834, 2.762, -10.141], [4.792, 0.459, -10.123], [3.197, 3.17, -9.111], [6.417, 0.026, -9.092], [3.176, 0.07, -9.081], [0.031, 3.155, -9.078], [3.227, 4.816, -8.008], [6.378, 4.8, -7.993], [3.166, 1.619, -7.899], [0.047, 1.595, -7.898], [1.602, 4.808, -6.861], [4.802, 4.807, -6.83], [4.81, 1.604, -6.806], [1.605, 1.606, -6.749], [1.607, -0.016, -5.671], [1.6, 3.225, -5.669], [4.807, -0.004, -5.68], [4.805, 3.21, -5.678], [3.205, 3.212, -4.537], [3.208, -0.008, -4.536], [6.406, 3.214, -4.536], [6.409, -0.007, -4.539], [3.205, 4.807, -3.399], [3.205, 1.602, -3.399], [6.409, 4.807, -3.399], [6.409, 1.602, -3.399], [4.807, 1.602, -2.266], [4.807, 4.807, -2.266], [1.602, 1.602, -2.266], [1.602, 4.807, -2.266], [4.807, 3.205, -1.133], [4.807, 0.0, -1.133], [1.602, 3.205, -1.133], [1.602, 0.0, -1.133], [0.0, 0.0, 0.0], [0.0, 3.205, 0.0], [3.205, 0.0, 0.0], [3.205, 3.205, 0.0], [0.0, 1.602, 1.133], [0.0, 4.807, 1.133], [3.205, 1.602, 1.133], [3.205, 4.807, 1.133], [1.602, 4.807, 2.266], [1.602, 1.602, 2.266], [4.807, 4.807, 2.266], [4.807, 1.602, 2.266], [1.602, 0.0, 3.399], [1.602, 3.205, 3.399], [4.807, 0.0, 3.399], [4.807, 3.205, 3.399], [3.198, 3.204, 4.536], [3.196, -0.003, 4.535], [0.008, 3.206, 4.536], [0.008, -0.001, 4.537], [3.2, 4.805, 5.676], [3.186, 1.598, 5.668], [0.006, 4.806, 5.677], [0.018, 1.604, 5.669], [4.806, 1.602, 6.746], [4.807, 4.81, 6.801], [1.604, 4.802, 6.827], [1.603, 1.6, 6.859], [4.794, 3.166, 7.889], [4.817, 0.044, 7.896], [1.613, 6.377, 7.993], [1.596, 3.227, 8.002], [3.26, 0.024, 9.077], [6.341, 3.176, 9.074], [6.385, 6.418, 9.089], [3.243, 3.191, 9.096], [5.954, 4.79, 10.121], [3.646, 4.82, 10.137], [0.01, 1.595, 10.251], [3.223, 1.61, 10.267], [4.839, 1.339, 11.93], [1.607, 1.712, 11.991], [2.905, 5.529, 12.318], [0.282, 4.379, 12.342], [0.874, 6.378, 14.02], [2.27, 3.606, 14.05], [6.014, 2.417, 14.068], [4.784, 4.993, 14.128], [3.459, 1.152, 14.179], [0.323, 4.337, 16.098], [4.142, 3.089, 16.142], [1.546, 1.791, 16.152], [5.409, 0.495, 16.118], [2.793, 5.617, 16.093], [4.774, 5.007, 18.139], [2.202, 3.702, 18.144], [6.036, 2.442, 18.122], [3.473, 1.136, 18.146], [0.938, 6.272, 18.117], [2.827, 5.64, 20.147], [0.287, 4.307, 20.158], [4.126, 3.095, 20.12], [1.553, 1.826, 20.144], [5.44, 0.487, 20.141]]}}], "notes_on_the_results": {"notes": ["in cell 1 the two interfaces together are rich in the semiconductor's anions, as the search could choose among a face's endings and add atoms; a real contact with fewer to draw on could have another barrier", "the search could add or remove atoms at the chemical potentials given, as if from a reservoir, and the interface energy includes what that gained; had the two crystals been their only source, with pure elements left over, the same cells would give 1.70 J/m², or less if those elements reacted in turn"]}, "run_times": ["structure search with the learned potential PET-MAD (109 atoms): 676 s on 16 vCPUs (AMD EPYC).", "r²SCAN relaxation in our DFT code (109 atoms): 46 s on 16 vCPUs (AMD EPYC).", "r²SCAN single point in our DFT code (109 atoms): 121 s on 16 vCPUs (AMD EPYC)."]}